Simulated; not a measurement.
{"formula": "La2NiPdGe2", "space_group": "P-6m2", "property": "plasma frequency and Fermi velocity", "method": {"name": "r²SCAN", "program": "The DFT code and BoltzTraP2 26.3.1", "known_error": "In our tests on 28 metals, its plasma frequencies missed the measured ones by 13% in the median and were mostly too high, most of all in the magnets Fe and FeSn, at 1.7 and 2.6 times the measured."}, "notes": ["BoltzTraP2 interpolated the bands from 312 irreducible k-points. The sums over the Fermi surface are at 300 K, without spin–orbit coupling. The plasma frequency is Drude's, unscreened. All electrons are taken to have one mean free path λ, which isn't calculated. Correlations that make electrons heavier are left out."], "values": {"plasma_frequency_eV": 4.09, "rms_fermi_velocity_1e5_m_per_s": 3.53, "resistivity_times_mean_free_path_1e-16_ohm_m2": 13.1, "lowest_plasma_frequency_eV": 1.85, "highest_plasma_frequency_eV": 4.84, "resistivity_times_mean_free_path_along_best_axis_1e-16_ohm_m2": 10.1, "resistivity_times_mean_free_path_along_worst_axis_1e-16_ohm_m2": 32.8}, "structure": {"cell": {"a": 4.249, "c": 8.546}, "sites": [["La", "2g", 0, 0, 0.2431], ["Ni", "1c", "1/3", "2/3", 0], ["Pd", "1f", "2/3", "1/3", 0.5], ["Ge", "1d", "1/3", "2/3", 0.5], ["Ge", "1e", "2/3", "1/3", 0]], "relaxed_in": "r²SCAN", "starting_structure": "a calculated one from the Open Quantum Materials Database"}, "ground_state": {"method": "r²SCAN", "program": "dft", "energy_above_hull_meV_per_atom": 34, "magnetic_order": "none"}, "notes_on_the_results": {"notes": ["The plasma frequency is 4.84 eV in the ab plane and 1.85 along c, with a root mean square of 4.09. On their own k-mesh, these sums have 1.14 states per eV and atom at the Fermi level.", "The resistivity times λ is 10.1 × 10⁻¹⁶ Ω m² in the ab plane and 32.8 along c, with a harmonic mean of 13.1."]}, "run_times": {"this_property": ["r²SCAN single point with band energies, 2 runs (6 atoms, 405 k-points): 12 s (bands at 64 k-points) and 21 s (bands at 150 k-points) on 4 vCPUs (AMD EPYC).", "r²SCAN single point with band energies, 3 runs (6 atoms, 405 k-points): from 10 s (bands at 312 k-points) to 16 s (bands at 320 k-points) on 16 vCPUs (AMD EPYC), summing to 40 s.", "BoltzTraP2, band interpolation and Boltzmann transport, 3 runs (6 atoms, 6 bands): from 4 s (64 irreducible k-points) to 5 s (312 irreducible k-points) on 4 vCPUs (Intel Xeon), summing to 14 s.", "Together these used 14 vCPU-minutes."]}}